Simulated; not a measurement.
{"formula": "Pd16S7", "space_group": "I-43m", "property": "surface energy and work function", "of": {"face": "(1 0 0)", "terminations": ["S (out of 3 S), with 2 Pd at 0.74 Å beneath it as cut", "2 S (out of 3 S), with 2 Pd at 0.74 Å beneath it as cut"]}, "method": {"name": "r²SCAN on a slab", "program": "dft", "known_error": "In our r²SCAN tests, work functions were 0.2 eV too low on average and up to 0.7 (37 faces of 16 crystals), and five elements' mean surface energies within 21% of measurement; compounds' are untested."}, "notes": ["The surface stress is rough: in our test on one face of a metal, it went from 0.8 to 1.9 N/m with the mesh and the thickness.", "The cut shares one plane's atoms unevenly between the two sides, and a face that ends in a whole plane can have very different values.", "The cut breaks 14.9 Pd–Pd (2.80 to 2.95 Å) and 12.4 Pd–S (2.27 to 2.50 Å) bonds per nm², for the two new faces together.", "The slab's two sides differ, so its energy and stress are their means, and any pair of numbers is in the order of the terminations.", "The slab is bare and stoichiometric. A learned potential (PET-OMat) chose its cut and starting positions, from which r²SCAN relaxed it, with its middle held. A reconstruction may have been missed, and no other thickness was tried."], "structure": {"cell": {"a": 8.986}, "sites": [["Pd", "8c", 0.1159, 0.1159, 0.1159], ["Pd", "24g", 0.1692, 0.1692, 0.4175], ["S", "6b", 0, 0.5, 0.5], ["S", "8c", 0.3438, 0.3438, 0.3438]], "relaxed_in": "r²SCAN", "starting_structure": "a measured one from the Crystallography Open Database", "slab": {"atoms": 69, "thickness_A": 13.5, "surface_cell": {"a": 8.99, "b": 8.99, "gamma": 90.0}}}, "values": {"mean_surface_energy_J_per_m2": 1.13, "work_function_eV": [4.96, 5.34], "mean_tensile_surface_stress_averaged_over_directions_N_per_m": 1.8, "outer_atoms_move_out_from_slab_middle_A": [{"S": -0.34}, {"S": -0.06}]}, "ground_state": {"method": "r²SCAN", "program": "dft", "energy_above_hull_meV_per_atom": 0, "magnetic_order": "none"}, "notes_on_the_results": {"notes": ["Relaxing forms new Pd–S bonds of 2.44 Å in place of severed ones.", "Another cut of this face gives 1.24 J/m², as the mean of its two sides.", "Another cut of this face gives 1.23 J/m², as the mean of its two sides."]}, "run_times": {"this_property": ["The learned potential PET-OMat, first guess at the structure, which DFT may not use (23 atoms): 7 s on 4 vCPUs (AMD EPYC).", "The learned potential PET-OMat, screening and relaxations of candidate slabs, 4 runs: from 1.7 min (at most 112 atoms, 1 face) to 5.2 min (at most 112 atoms, 5 faces) on 16 vCPUs (AMD EPYC), summing to 13 min.", "r²SCAN relaxation in a fixed cell, 7 runs (cell with vacuum): from 63 s (46 atoms, 25 k-points, 5 steps) to 4.8 min (69 atoms, 25 k-points, 8 steps) on 16 vCPUs (AMD EPYC), summing to 20 min.", "r²SCAN single point, 11 runs: from 58 s (23 atoms, 625 k-points) to 3.9 min (46 atoms, 385 k-points) on 16 vCPUs (AMD EPYC), summing to 26 min.", "Together these used 16 vCPU-hours.", "These runs were for 7 cuts of its faces together."]}}